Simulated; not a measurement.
{"what": "the Si 2p and O 1s XPS lines at a defect", "defect": "a dangling bond on Si, backed by two Si and one O", "place": "0.5 Å into the Si from interface 1, the upper (001) face of Si under HfO₂", "stack": "HfO₂ on Si(001)", "series": ["XPS lines: the dangling bonds of one stack, in a stack of HfO₂ on Si(001)"], "model": "The clean cell has 237 atoms and is 10.9 × 10.9 Å in the plane. It repeats 17 Å of Si and 14 Å of amorphous HfO₂, with no vacuum. The cell is a periodic stack of 17 Å of Si(001), at its own r²SCAN lattice in the plane, and 14 Å of amorphous HfO₂, of about 10.0 g/cm³. The channel's two faces have 24 Si–O and 4 Si–H bonds, and 2 Si–Si between their own atoms. The film has just enough oxygen to close every shell. The learned potentials NEP89 and PET-MAD melted the film and cooled it over about 160 ps, with restraints that kept the faces' chosen bonds, the layers and a small dipole, and kept it from crystallising. It was chosen from several such quenches for a clean gap and a weak field in the channel, in r²SCAN. r²SCAN made and undid 24 defects in it, to let it settle, and relaxed its atoms and its period. A real interface has many local structures, and this is only one model.", "method": "XPS binding energies by ΔSCF in VASP 6.6.1, with plane waves to 420 eV and PAW potentials, in the screened hybrid HSE06, the meta-GGA r²SCAN and the GGA PBEsol, each self-consistent. A binding energy is the total energy with one core electron taken from one atom, less the ground state's, with the atoms held. The valence electrons relax about the hole. The hole is spherical and has no spin, and the other core electrons are frozen, so there are no multiplets, spin–orbit splittings, satellites or widths. The structures were relaxed beforehand in our DFT code's HSE06. The runs have the one k-point (¼, ¼, ¼). The electron leaves the cell, and the hole's periodic images are removed by this study's own solution of Komsa and Pasquarello's model, with the layers' calculated optical permittivities. That leaves a lone hole at its nearest interface, with the thick layer on each side going on for ever, and with any layer of under 8.5 Å between them as it is. No layer has free carriers. The defect has the lowest form that a search found near its site, from starts that were built by rule or proposed by learned potentials. It's named as it was built, and its bonds show what it became. Only a few of the added and near atoms have a hole. Most near ones were picked for a bond to an added atom or for the largest change of their potential in our DFT code, so they aren't typical. Each charge has the spin that a search for lower electronic states found in our DFT code, and keeps it with the hole. Of the charges that stayed at the defect, those given are up to three that HSE06 has lowest as the Fermi level crosses the gap of Si, with the one at its top, and the neutral one of a bare O vacancy. None under −4 was tried, and those over +4 only for some impurities and added protons. The defect's own images are removed by that model too, with static permittivities, and its cell is lined up with the clean stack at the far atoms. The PAW files are H, Hf_sv_GW, O and Si_GW. VASP's warning from BRMIX comes once, as a charged cell's run starts from neutral atoms' densities, and is harmless there. Where mixing didn't settle, a run went on by direct minimisation, and any error from FEXCP is that first try's.", "known_errors": "Against measurements, this study's HSE06 values (r²SCAN's at metals) were off on average by 0.32 eV (28.4%) in 55 shifts of atoms at interfaces or defects (with the right sign in 50 of the 51 of 0.3 eV or more), 0.33 eV (12.1%) in 16 shifts between layers (with the right sign in 16 of the 16 of 0.3 eV or more) and 0.42 eV (42% of a typical shift of 1 eV) in 38 lines counted from another element's or from a metal's Fermi level. Our marks are 25% with nine right signs in ten for each of the first two groups, and 0.5 eV for the third. By those, the first misses. Without GeO₂'s values, whose miss led us to change Ge's PAW file, the first group was 0.29 eV (26.6%) off, and the first misses. 49 more measured values have no calculated one. A measured peak's assignment to a bonding is itself often inferred, and some were measured on another shell, as Ga's and Ge's 3d. Of the shifts in the first two groups, Si's 36 were 0.20 eV (10.8%) off; O's 12 were 0.50 eV (32.1%) off. As a test of the frozen core, HSE06's shifts between gas molecules were set against all-electron ΔSCF in PySCF: Si 2p was, on average over 5 shifts, 0.26 eV (12%) too large; O 1s was, on average over 15 shifts, 0.02 eV (1%) off. In r²SCAN, a cell of twice the area moved six shifts in three clean stacks by up to 0.04 eV (4% of a shift of 1 eV), and a 4 × 4 mesh of k-points by up to 0.01. A shift between two layers includes this model's interface dipole. Its error can only be judged from the band offsets, which have the functional's own error too. In our DFT code's HSE06 its barrier for holes from Si into amorphous HfO₂, as a mean over its interfaces, is 0.20 eV (8%) under the median of 6 laboratories' measurements, which span 0.6 eV. Over this study's defects the size checks average 0.02, 0.03 and 0.07 eV at charges 0, ±1 and ±2 (about 9, 3 and 6% of the initial-state changes), though far-reaching forms have none. At ±3 and ±4, where few have one, the correction for the defect's images averages 0.4 eV (25%). No higher charge has one, so those are the least sure. ", "notes": ["An unpaired electron splits the lines of the atoms that it lies on, and the values are of the mean.", "No value is given where it wasn't run, as r²SCAN's hole had drawn electrons into an empty level. That is so in HSE06 for Si102 in charge +1 and Si102 in charge 0.", "No value is given where the hole pulls an empty level under the filled ones, and draws electrons into it, which sudden photoemission need not do. That is so in r²SCAN and PBEsol for Si102 in charge +1 and Si102 in charge 0."], "conventions": "A shift is positive where the binding energy is higher, and counts from a layer's mean line in the clean stack: Si 2p from that of the Si and O 1s from that of the amorphous HfO₂. A mean line is that of the layer's regular inner atoms, with their mean initial state and the mean screening of up to three of them. A shift's initial-state part is that of the core's Kohn–Sham level in the ground state, and its final-state part is the rest, which comes from how the hole is screened. Each binding energy is calculated as a difference from the same line in a gas, and put on an absolute scale by the measured Si 2p at 107.3 eV in SiH₄ (as given in Ozaki, arXiv:1607.05544, 2016) and O 1s at 539.9 eV in H₂O (as given in Huang, J. Chem. Theory Comput., 20, 7990, 2024). A shift uses no measured value. The valence edge of Si is its bulk's, at the layer's middle in the clean stack, in each functional's own bands, and a crystal's includes spin–orbit coupling. Its distance from this cell's last filled level is our DFT code's, with r²SCAN's for PBEsol. A measurement from the Fermi level is higher by that level's height over the edge. An IAO charge is an atom's charge in our DFT code's intrinsic atomic orbitals, in HSE06, without the hole. Atoms keep their numbers in the clean stack. A depth counts from the plane that divides two layers, which an interface's own atoms can lie on either side of. Interface 1 is the upper (001) face of Si under HfO₂. Interface 2 is the lower (001) face of Si under HfO₂. Added atoms follow the last. A change is an atom's binding energy with the defect, less its own in the clean stack. Places in Å count from the defect's centre, with z across the layers. A size check is what a cell of twice the area, relaxed again, would add to a line's initial-state part, going by the potential at that atom in our DFT code's HSE06. The values don't include it.", "mean_lines_of_the_clean_stack": [{"line": "Si 2p", "layer": "Si", "inner_atoms": 72, "of_which_a_hole_counts_in_the_mean": 1, "shift_eV": "the zero", "Si 2p binding energy from the valence edge of Si, eV": {"HSE06": 99.17, "r²SCAN": 99.31, "PBEsol": 99.63}, "standard_deviation_of_their_initial_state_shifts_in_PBEsol_eV": 0.08, "slope_of_the_layer's_initial_state_shifts_along_z_in_PBEsol_eV_per_nm": 0.1, "part of the line that is screening by the other layers, in the continuum model, eV": 0.02}, {"line": "O 1s", "layer": "amorphous HfO₂", "inner_atoms": 57, "of_which_a_hole_counts_in_the_mean": 3, "shift_eV": "the zero", "O 1s binding energy from the valence edge of Si, eV": {"HSE06": 529.99, "r²SCAN": 530.26, "PBEsol": 530.58}, "standard_deviation_of_their_initial_state_shifts_in_PBEsol_eV": 0.27, "slope_of_the_layer's_initial_state_shifts_along_z_in_PBEsol_eV_per_nm": 0.28, "part of the line that is screening by the other layers, in the continuum model, eV": -0.06}], "the_same_atoms_in_the_clean_stack": [{"atom": "Si102", "place": "0.5 Å into the Si from interface 1", "bonds_angstrom": {"H113": 1.482, "O107": 1.666, "Si93": 2.357, "Si94": 2.358}, "iao_charge": 0.67, "Si 2p shift, eV": {"HSE06": 1.18, "r²SCAN": 1.22, "PBEsol": 1.04}, "parts_of_PBEsol's_shift_eV": {"initial_state": 0.54, "final_state": 0.5}}, {"atom": "O107", "place": "0.1 Å into the amorphous HfO₂ from interface 1", "bonds_angstrom": {"Si101": 1.66, "Si102": 1.666}, "bond_angles_degrees": [141], "iao_charge": -0.89, "O 1s shift, eV": {"HSE06": 0.99, "r²SCAN": 1.05, "PBEsol": 0.89}, "parts_of_PBEsol's_shift_eV": {"initial_state": 0.81, "final_state": 0.08}}], "with_the_defect": [{"charge": "+1", "net_spin_moment_mu_B": 0, "Fermi levels at which our DFT code's HSE06 has it lowest of the charges that stayed at the defect, in eV over the valence edge of Si where that layer comes nearest, in a gap of 1.13 eV": [0.0, 0.29], "place": "0.9 Å into the Si from interface 1", "atoms_with_a_hole": [{"atom": "Si102", "which": "0.0 Å from the defect's centre", "place": "0.9 Å into the Si from interface 1", "bonds_angstrom": {"O107": 1.616, "Si93": 2.299, "Si94": 2.312}, "bond_angles_degrees": [115, 120, 120], "iao_charge": 0.83, "size_check_eV": -0.04}, {"atom": "O107", "which": "1.6 Å from the defect's centre", "place": "0.1 Å into the Si from interface 1", "bonds_angstrom": {"Si102": 1.616, "Si101": 1.704}, "bond_angles_degrees": [133], "iao_charge": -0.85, "O 1s shift, eV": {"HSE06": 1.66, "r²SCAN": 1.53, "PBEsol": 1.28}, "parts_of_PBEsol's_shift_eV": {"initial_state": 1.6, "final_state": -0.32}, "change_eV": {"HSE06": 0.67, "r²SCAN": 0.47, "PBEsol": 0.39}, "parts_of_PBEsol's_change_eV": {"initial_state": 0.8, "final_state": -0.41}, "size_check_eV": -0.03}], "near_atoms_angstrom": {"Si102": [0.0, 0.0, 0.0], "O107": [-0.89, -1.05, 0.84], "Si93": [-0.94, 1.96, -0.74], "Si94": [1.81, -0.92, -1.11], "Si101": [-2.02, -2.24, 0.38], "Si85": [-2.22, 0.47, -2.2], "Si86": [0.46, -2.19, -2.55], "Si90": [-3.58, -0.89, -0.79], "Si97": [2.81, -2.51, 0.26], "Si95": [-0.84, -3.51, -1.19], "O139": [0.56, -1.27, 3.55], "Si88": [0.52, 3.21, -2.16], "Si77": [-0.91, -0.77, -3.73], "O108": [3.06, -1.77, 1.7], "Si103": [-2.43, 3.05, 0.8], "Si81": [3.28, 0.56, -2.2], "O106": [1.65, -3.59, 0.87]}, "PBEsol's initial-state changes of the near atoms' lines, with no hole, eV": {"Si102 2p": 1.3, "O107 1s": 0.8, "Si93 2p": 0.65, "Si94 2p": 0.57, "Si101 2p": 0.36, "Si85 2p": 0.49, "Si86 2p": 0.39, "Si90 2p": 0.24, "Si97 2p": 0.32, "Si95 2p": 0.26, "O139 1s": 0.08, "Si88 2p": 0.28, "Si77 2p": 0.29, "O108 1s": 0.15, "Si103 2p": 0.29, "Si81 2p": 0.26, "O106 1s": 0.22}}, {"charge": "0", "net_spin_moment_mu_B": 1, "hirshfeld_spins_in_dft's_HSE06": {"Si102": 0.56}, "Fermi levels at which our DFT code's HSE06 has it lowest of the charges that stayed at the defect, in eV over the valence edge of Si where that layer comes nearest, in a gap of 1.13 eV": [0.3, 1.02], "place": "0.5 Å into the Si from interface 1", "atoms_with_a_hole": [{"atom": "Si102", "which": "0.0 Å from the defect's centre", "place": "0.5 Å into the Si from interface 1", "bonds_angstrom": {"O107": 1.667, "Si94": 2.357, "Si93": 2.361}, "bond_angles_degrees": [108, 109, 113], "iao_charge": 0.51, "size_check_eV": -0.01}, {"atom": "O107", "which": "1.7 Å from the defect's centre", "place": "0.1 Å into the amorphous HfO₂ from interface 1", "bonds_angstrom": {"Si101": 1.664, "Si102": 1.667}, "bond_angles_degrees": [142], "iao_charge": -0.88, "O 1s shift, eV": {"HSE06": 0.92, "r²SCAN": 0.97, "PBEsol": 0.8}, "parts_of_PBEsol's_shift_eV": {"initial_state": 0.87, "final_state": -0.07}, "change_eV": {"HSE06": -0.07, "r²SCAN": -0.08, "PBEsol": -0.09}, "parts_of_PBEsol's_change_eV": {"initial_state": 0.07, "final_state": -0.16}, "size_check_eV": -0.01}], "near_atoms_angstrom": {"Si102": [0.0, 0.0, 0.0], "O107": [-1.05, -1.18, 0.53], "Si94": [1.57, -0.97, -1.47], "Si93": [-1.08, 1.75, -1.16], "Si101": [-2.14, -2.31, -0.03], "O139": [0.4, -1.39, 3.11], "Si85": [-2.4, 0.41, -2.63], "O108": [2.92, -1.87, 1.25], "Si97": [2.65, -2.58, -0.21], "Si86": [0.31, -2.24, -2.96], "O177": [-1.71, 0.73, 3.29], "Si103": [-2.54, 2.92, 0.33], "O106": [1.5, -3.69, 0.43], "Si88": [0.32, 3.09, -2.56], "Si90": [-3.72, -0.98, -1.21], "Si81": [3.08, 0.44, -2.6], "Si95": [-1.0, -3.58, -1.62]}, "PBEsol's initial-state changes of the near atoms' lines, with no hole, eV": {"Si102 2p": 0.17, "O107 1s": 0.07, "Si94 2p": 0.06, "Si93 2p": 0.09, "Si101 2p": 0.02, "O139 1s": 0.01, "Si85 2p": 0.04, "O108 1s": -0.01, "Si97 2p": 0.0, "Si86 2p": 0.02, "O177 1s": -0.01, "Si103 2p": 0.0, "O106 1s": 0.01, "Si88 2p": 0.01, "Si90 2p": 0.01, "Si81 2p": 0.01, "Si95 2p": 0.01}}, {"charge": "−1", "net_spin_moment_mu_B": 0, "Fermi levels at which our DFT code's HSE06 has it lowest of the charges that stayed at the defect, in eV over the valence edge of Si where that layer comes nearest, in a gap of 1.13 eV": [1.03, 1.13], "place": "0.1 Å into the Si from interface 1", "broken_bonds_angstrom": {"O123–Hf211": 2.86}, "atoms_with_a_hole": [{"atom": "Si102", "which": "0.0 Å from the defect's centre", "place": "0.1 Å into the Si from interface 1", "bonds_angstrom": {"O107": 1.743, "Si93": 2.424, "Si94": 2.431}, "bond_angles_degrees": [94, 101, 105], "iao_charge": 0.19, "Si 2p shift, eV": {"HSE06": -0.3, "r²SCAN": -0.25, "PBEsol": -0.2}, "parts_of_PBEsol's_shift_eV": {"initial_state": -0.37, "final_state": 0.17}, "change_eV": {"HSE06": -1.48, "r²SCAN": -1.47, "PBEsol": -1.23}, "parts_of_PBEsol's_change_eV": {"initial_state": -0.91, "final_state": -0.32}, "size_check_eV": -0.01}, {"atom": "O107", "which": "1.7 Å from the defect's centre", "place": "0.2 Å into the amorphous HfO₂ from interface 1", "bonds_angstrom": {"Si101": 1.639, "Si102": 1.743}, "bond_angles_degrees": [148], "iao_charge": -0.89, "O 1s shift, eV": {"HSE06": 0.08, "r²SCAN": 0.18, "PBEsol": 0.11}, "parts_of_PBEsol's_shift_eV": {"initial_state": 0.23, "final_state": -0.12}, "change_eV": {"HSE06": -0.91, "r²SCAN": -0.87, "PBEsol": -0.78}, "parts_of_PBEsol's_change_eV": {"initial_state": -0.57, "final_state": -0.21}, "size_check_eV": -0.01}], "near_atoms_angstrom": {"Si102": [0.0, 0.0, 0.0], "O107": [-1.15, -1.28, 0.28], "Si93": [-1.11, 1.55, -1.49], "Si94": [1.37, -0.98, -1.75], "O139": [0.31, -1.54, 2.76], "Si101": [-2.19, -2.38, -0.36], "O177": [-1.83, 0.58, 2.91], "O108": [2.83, -2.0, 0.87], "Si97": [2.52, -2.65, -0.62], "Si103": [-2.59, 2.78, -0.07], "O199": [0.72, 1.36, 3.51], "O227": [2.8, 0.42, 2.65], "Si85": [-2.48, 0.32, -2.99], "Hf236": [1.45, -3.07, 2.13], "Si86": [0.25, -2.31, -3.3], "O106": [1.4, -3.79, 0.04], "O105": [-3.73, 1.62, 0.43]}, "PBEsol's initial-state changes of the near atoms' lines, with no hole, eV": {"Si102 2p": -0.91, "O107 1s": -0.57, "Si93 2p": -0.44, "Si94 2p": -0.39, "O139 1s": -0.08, "Si101 2p": -0.29, "O177 1s": -0.05, "O108 1s": -0.15, "Si97 2p": -0.25, "Si103 2p": -0.23, "O199 1s": -0.12, "O227 1s": -0.05, "Si85 2p": -0.29, "Hf236 4f": -0.07, "Si86 2p": -0.28, "O106 1s": -0.18, "O105 1s": -0.14}}], "agreement_of_the_functionals_on_the_changes": {"margin": 0.1, "all methods": {"on_each_atom's_sign": {"agree": 3, "disagree": 0, "too_close_to_tell": 1}, "on_each_pair's_order": {"agree": 6, "disagree": 0}}, "r²SCAN against HSE06": {"on_each_atom's_sign": {"agree": 3, "disagree": 0, "too_close_to_tell": 1}, "on_each_pair's_order": {"agree": 6, "disagree": 0}, "mean_difference": -0.04, "mean_absolute_difference_as_percent_of_the_mean_size": 8.3, "mean_absolute_difference_in_changes_between_atoms_as_percent_of_their_mean_size": 10.2}, "PBEsol against HSE06": {"on_each_atom's_sign": {"agree": 3, "disagree": 0, "too_close_to_tell": 1}, "on_each_pair's_order": {"agree": 6, "disagree": 0}, "mean_difference": 0.02, "mean_absolute_difference_as_percent_of_the_mean_size": 21.7, "mean_absolute_difference_in_changes_between_atoms_as_percent_of_their_mean_size": 23.9}}, "median minutes for one hole on 32 CPUs, with each functional starting from the last one's orbitals": {"PBEsol": 7.6, "r²SCAN": 7.2, "HSE06": 33.3}, "run_times": ["single points of the ground state in VASP, in PBEsol, then r²SCAN, then HSE06, 4 runs (236 to 237 atoms): 3,175 to 8,702 s each on 32 vCPUs (AMD EPYC, Intel Xeon).", "single points with a core hole in VASP, in PBEsol, then r²SCAN, then HSE06, 10 runs (236 to 237 atoms): 2,111 to 4,298 s each on 32 vCPUs (AMD EPYC, Intel Xeon).", "single points with a core hole in VASP, in PBEsol, then r²SCAN, 2 runs (236 atoms): 1,053 to 1,859 s each on 32 vCPUs (AMD EPYC, Intel Xeon)."]}